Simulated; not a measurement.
{"formula": "MgCdSn2As4", "space_group": "I-4", "property": "point defect", "of": {"defect": "Al on Mg's site"}, "method": {"name": "HSE06 supercell at one k-point, with the atoms held where r²SCAN+rVV10 left them after a search in PBEsol, and corrected for its size", "program": "VASP 6.6.1, with our DFT code for the band gap and the permittivities, and pydefect 0.10.1 for the correction", "known_error": "Twenty donors' levels were 0.13 eV from measured ones on average, but the eight deeper than 0.1 eV were 0.3 off and the worst 1.2."}, "notes": ["Charges from +1 to −1 were calculated, in a supercell of 48 atoms whose images lie 11.3 Å apart. There, at one mean-value k-point, away from Γ, VASP relaxed eleven defect structures with PBEsol, and then, with r²SCAN+rVV10, the best at each charge that the defect held. A relaxation stops, often at its first step in the second functional, once it is predicted to gain under 4 meV more in the first or 8 meV in the second, and that gain is counted. One that runs out of steps may have up to 50 meV left. The size correction (after Kumagai and Oba) uses a static permittivity of 13.8 to 14.3 by axis.", "Only the nearest neighbours are listed, so longer bonds may be left out.", "A shallow level's depth isn't the hybrid's own, since the model takes its mass and permittivity from the study in r²SCAN."], "caution": "Some of these results are doubtful; see the notes after them.", "values": {"host_band_gap_eV": 0.84, "stable_charges": [1, 0], "further_charges_may_be_stable": true, "transition_levels": [{"charges": "+1/0", "above_valence_band_eV": 0.84, "below_conduction_band_eV": 0.0, "kind": "shallow donor"}]}, "structure": {"cell": {"a": 6.094, "c": 11.909}, "sites": [["Mg", "2a", 0, 0, 0], ["Cd", "2c", 0, 0.5, 0.25], ["Sn", "2b", 0, 0, 0.5], ["Sn", "2d", 0, 0.5, 0.75], ["As", "8g", 0.2469, 0.2521, 0.8765]], "relaxed_in": "r²SCAN+rVV10", "starting_structure": "a calculated one from the Open Quantum Materials Database"}, "ground_state": {"method": "r²SCAN+rVV10", "program": "our DFT code", "energy_above_hull_meV_per_atom": 0, "magnetic_order": "none"}, "notes_on_the_results": {"notes": ["VASP then ran HSE06 on two of the defect's structures and on the perfect cell, with the atoms held. Those are the states that were stable in r²SCAN or might become so, and the hybrid hasn't tested any other charge. The valence-band top is the perfect cell's highest level, moved by r²SCAN's step from its k-point to the true top, and the gap of 0.8 eV is HSE06's by our DFT code. These values leave out spin–orbit coupling, which narrows the ground state's gap by 0.08 eV.", "As the Fermi level rises through the gap, the defect's charge goes from +1 to 0. (+1/0) is shallow: no deeper state of its electron was found, and a hydrogen-like model with a calculated band mass of 0.077 free-electron masses binds it by under 0.01 eV. No negative state was found to be stable in the gap.", "Counting from the valence-band top, the study from r²SCAN+rVV10's energies, in the same gap, has (+1/0) shallow, under 0.01 eV from the conduction-band bottom by a hydrogen-like model.", "At a charge of +1, it has 4 As at 2.50 Å, where Mg had 4 As at 2.61 Å.", "At a charge of −1 the extra electrons spread widely from each of the search's usual starting structures that settled in PBEsol, whose conduction band lies too low. So four distorted starting structures were relaxed again at a k-point where that band lies 0.30 eV higher. None gave a settled structure with those electrons localised in the gap. A DX centre isn't ruled out.", "The remaining notes are on the crystal's structure and ground state.", "At its size, the gap in r²SCAN+rVV10 is typically 20 to 40% too narrow, by our tests, and can be under half the real one."]}, "run_times": {"this_property": ["Our DFT code, r²SCAN single point, 2 runs (8 atoms): 11 s (4×4×4 k-mesh) and 19 s (200 k-points) on 4 vCPUs (AMD EPYC).", "Our DFT code, r²SCAN single point with band energies, 3 runs (8 atoms, 5×5×5 k-mesh): from 12 s (bands at 3 k-points) to 30 s (bands at 97 k-points) on 4 vCPUs (AMD EPYC), summing to 56 s.", "Our DFT code, HSE06 single point (8 atoms, 75 k-points): 43 s on 16 vCPUs (AMD EPYC).", "Our DFT code, r²SCAN DFPT Γ-point phonons, permittivity and Born charges with their ground state (8 atoms, 200 k-points, further k-points of its own for the field's response): 2.8 min on 16 vCPUs (AMD EPYC).", "pydefect, finite-size charge corrections, 13 runs: 2 to 3 s each on 4 vCPUs, summing to 30 s.", "Its runs, timed or not, include those on the perfect crystal, and the semilocal search for the defect's structures."]}}